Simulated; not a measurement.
{"formula": "KLiPu2O4", "space_group": "Cmcm", "property": "electric field gradients and quadrupole couplings", "method": {"name": "r²SCAN+U (U = 1 eV on Pu)", "program": "dft", "known_error": "In our tests on 74 crystals, none a known magnet or with a U, 83 quadrupole couplings lay typically 10% from the measured ones, but small ones can be far off, and in four salts with nearly degenerate d orbitals Fe's Mössbauer splittings were mostly 1.6 to 3 times too large."}, "notes": ["The gradients are for atoms at rest. Vzz is the tensor's principal value of largest size. A coupling is the size of eQVzz/h, for the isotope's tabulated quadrupole moment Q (Stone, IAEA, INDC(NDS)-0833, 2021). A site's number counts its element's sites in the structure's order.", "Spin–orbit coupling is left out, which can move the gradients at and beside Pu. In our tests it moved some heavy elements' by next to nothing, and Bi's in Bi₂Se₃ by over half.", "The remaining notes are on the crystal's structure and ground state.", "With spin–orbit coupling a gap in r²SCAN+U is usually too narrow, so it needn't be nearer the real one than the gap without.", "r²SCAN+U can choose the wrong magnetic order, or give one to a crystal that really has none."], "caution": "Some of these results are doubtful; see the notes after them.", "values": {"sites": {"K": {"Vzz_1e21_V_per_m2": -1.21, "asymmetry": 0.65, "isotope": "39K", "quadrupole_coupling_size_MHz": 1.77, "highest_NQR_line_MHz": 0.944}, "Li": {"Vzz_1e21_V_per_m2": 0.092, "asymmetry": 0.77, "Vzz_axis": "along b", "isotope": "7Li", "quadrupole_coupling_size_MHz": 0.089, "highest_NQR_line_MHz": 0.049}, "Pu": {"Vzz_1e21_V_per_m2": null}, "O1": {"Vzz_1e21_V_per_m2": -1.15, "asymmetry": 0.95, "isotope": "17O", "quadrupole_coupling_size_MHz": 0.713, "highest_NQR_line_MHz": 0.19}, "O2": {"Vzz_1e21_V_per_m2": -2.02, "asymmetry": 0.14, "isotope": "17O", "quadrupole_coupling_size_MHz": 1.25, "highest_NQR_line_MHz": 0.373}, "O3": {"Vzz_1e21_V_per_m2": -1.13, "asymmetry": 0.8, "isotope": "17O", "quadrupole_coupling_size_MHz": 0.698, "highest_NQR_line_MHz": 0.191}}}, "structure": {"cell": {"a": 3.58, "b": 11.907, "c": 11.753}, "sites": [["K", "4c", 0, 0.0989, 0.25], ["Li", "4c", 0, 0.8211, 0.25], ["Pu", "8f", 0, 0.3693, 0.0568], ["O", "4a", 0, 0, 0], ["O", "4c", 0, 0.4061, 0.25], ["O", "8f", 0, 0.2499, 0.6045]], "relaxed_in": "r²SCAN+U (U = 1 eV on Pu)", "starting_structure": "a calculated one from the Alexandria database"}, "ground_state": {"method": "r²SCAN+U", "program": "dft", "energy_above_hull_meV_per_atom": 10, "magnetic_order": "ferromagnetic"}, "notes_on_the_results": {"notes": ["In 10²¹ V/m², Vzz comes out as +16.3 (asymmetry 0.18) at Pu. That isn't given as a value, since the f shell may be partly filled, and this calculation can't be relied on for which of its orbitals are filled.", "The gradients are those of the magnetic state, whose order, uneven filling of the orbitals or slight distortion can give a site a gradient or an asymmetry that the structure's symmetry forbids. Where it makes a site's atoms differ, the largest is given. Vzz runs from +10.0 to +16.3 at Pu and from −1.13 to +0.92 at O3. An NQR line leaves out the hyperfine field of that order, which would split it.", "Where the asymmetry is near 1, Vzz's sign and axis say little.", "The remaining notes are on the crystal's structure and ground state.", "The ground state's moments on plutonium are the spins alone, without the orbital moments that spin–orbit coupling brings. The real moments on plutonium, and their order, may be quite different, or they may vanish.", "An order of the f orbitals shifts atoms by up to 0.04 Å, which is averaged out in the structure that is given.", "The electrons with a U may settle in several states, and this is the lowest that a search found in this cell."]}, "run_times": {"this_property": ["r²SCAN+U single point with electric field gradients (16 atoms, 160 k-points, spin-polarised): 3.3 min on 16 vCPUs (Intel Xeon)."]}}